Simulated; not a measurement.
{"formula": "In2S5", "space_group": "Cc", "property": "Seebeck coefficient against doping and temperature", "of": {"carriers": "electrons"}, "method": {"name": "Boltzmann equation at a constant relaxation time, on HSE06's bands with spin–orbit coupling, as our own script fitted them to its levels and r²SCAN's", "program": "The DFT code and BoltzTraP2 26.3.1", "known_error": "In our only tests with gaps over 1 eV in r²SCAN, on three oxides and TiCoSb, whose gaps reach 2.2 eV, it fell short of all 14 measured coefficients, typically by a third. Our checks add no k-points between the lines that a note describes, so a value can occasionally be off by several times what they show, above all where many bands cross near an edge, as in a supercell."}, "notes": ["Each mass is that of one parabolic band with as many electrons and the same conductivity or Seebeck coefficient.", "The values without an axis are for grains of all orientations side by side. In so low a symmetry the axes are the conductivity's principal ones, which are found anew at each doping and temperature.", "While one sign of carrier conducts, the coefficient depends on how the relaxation time changes with energy, and not on its length. The second set of values has scattering in proportion to the density of states, which in doped crystals missed measurements by more, nearly always falling short, and sometimes had the wrong sign.", "The highest power factor is sought among the dopings of 10¹⁷ to 10²¹ per cm³ that give the coefficient the carriers' own sign, and leave the Fermi level within 0.5 eV of the gap.", "Doping only moves the Fermi level in the static crystal's bands, which is crude at 10²¹ per cm³. Phonon drag and polarons are left out, and whether the crystal can be so doped or so heated isn't calculated.", "The remaining notes are on the crystal's structure and ground state.", "The gap in r²SCAN+rVV10 is typically 20 to 30% too narrow, by our tests."], "caution": "Some of these results are doubtful; see the notes after them.", "values": {"net_doping_per_cm3": [1e+18, 1e+19, 1e+20, 1e+21], "seebeck_coefficient_microvolt_per_K": {"300 K": [-353, -168, -49, null], "600 K": [-444, -251, -95, null], "900 K": [-502, -306, -135, null]}, "seebeck_coefficient_with_scattering_by_density_of_states_microvolt_per_K": {"300 K": [-306, -126, -22, null], "600 K": [-390, -198, -47, null], "900 K": [-440, -245, -73, null]}, "seebeck_coefficient_by_axis_microvolt_per_K": {"best conducting": {"300 K": [-352, -166, -46, null], "600 K": [-441, -247, -87, null], "900 K": [-492, -297, -120, null]}, "second": {"300 K": [-353, -168, -51, null], "600 K": [-446, -253, -98, null], "900 K": [-505, -310, -140, null]}, "third": {"300 K": [-355, -170, -52, null], "600 K": [-449, -256, -101, null], "900 K": [-510, -316, -148, null]}}, "conductivity_over_relaxation_time_1e18_per_ohm_m_s": {"300 K": [0.081, 0.79, 6.6, null], "600 K": [0.075, 0.73, 6.3, null], "900 K": [0.068, 0.67, 5.9, null]}, "conductivity_over_relaxation_time_by_axis_1e18_per_ohm_m_s": {"best conducting": {"300 K": [0.096, 0.93, 7.5, null], "600 K": [0.086, 0.85, 7.0, null], "900 K": [0.076, 0.75, 6.2, null]}, "second": {"300 K": [0.082, 0.81, 6.8, null], "600 K": [0.076, 0.75, 6.5, null], "900 K": [0.07, 0.69, 6.1, null]}, "third": {"300 K": [0.066, 0.65, 5.6, null], "600 K": [0.062, 0.61, 5.5, null], "900 K": [0.058, 0.57, 5.2, null]}}, "fermi_level_above_the_conduction_band_bottom_eV": {"300 K": [-0.04, 0.04, 0.21, null], "600 K": [-0.14, -0.01, 0.19, null], "900 K": [-0.26, -0.07, 0.17, null]}, "conductivity_mass_in_electron_masses": {"300 K": [0.35, 0.35, 0.42, null], "600 K": [0.38, 0.38, 0.44, null], "900 K": [0.42, 0.42, 0.48, null]}, "seebeck_mass_in_electron_masses": {"300 K": [0.33, 0.34, 0.36, null], "600 K": [0.34, 0.34, 0.36, null], "900 K": [0.36, 0.36, 0.38, null]}, "highest_power_factor_over_relaxation_time_1e10_W_per_m_K2_s": {"300 K": 2.3, "600 K": 6.1, "900 K": 11}, "doping_at_that_power_factor_per_cm3": {"300 K": 2e+19, "600 K": 5e+19, "900 K": 9e+19}, "seebeck_coefficient_at_that_power_factor_microvolt_per_K": {"300 K": -136, "600 K": -138, "900 K": -142}, "gap_of_these_bands_eV": 1.95}, "structure": {"cell": {"a": 3.98, "b": 14.93, "c": 11.157, "beta": 94.26}, "sites": [["In", "4a", 0, 0.0127, 0], ["In", "4a", 0.0507, 0.3765, 0.7427], ["S", "4a", 0.0512, 0.0199, 0.2612], ["S", "4a", 0.1035, 0.3167, 0.1374], ["S", "4a", 0.3729, 0.3509, 0.9906], ["S", "4a", 0.4358, 0.2819, 0.2788], ["S", "4a", 0.4979, 0.1122, 1.0104]], "relaxed_in": "r²SCAN+rVV10", "starting_structure": "a guess, made by putting other elements into another crystal's structure, and relaxing or resizing it with learned potentials"}, "ground_state": {"method": "r²SCAN+rVV10", "program": "dft", "energy_above_hull_meV_per_atom": 73, "magnetic_order": "none"}, "notes_on_the_results": {"notes": ["The bands are r²SCAN's, corrected by a fit to HSE06's own levels at 39 k-points. Near the edges the fit misses a point that is left out of it by about 2 meV, on average.", "The bands have a gap of 1.95 eV, against a gap of 1.44 eV in r²SCAN with spin–orbit coupling.", "Within 0.3 eV of their bottom, the conduction bands have minima at Γ (one valley).", "The sums count the calculated bands' states within 1.2 eV of the band edges, with BoltzTraP2's limit on the Fermi function's argument (fd._FD_XMAX) set to 60. For the second set, our script finds the mean squared velocity at each energy in bins of 0.005 meV, on up to eight randomly shifted k-meshes.", "BoltzTraP2 interpolated the bands from 649 k-points that symmetry leaves distinct, and misses further points near the edges by about 2 meV. The crystal's lattice planes lie up to 11.1 Å apart, so each k-point near a band edge was put on a line of 12 across the zone, at right angles to those planes. As a check, the sums were repeated with lines of half as many, and with a Fourier series that is smoother from one line to the next, each time with other random shifts. That changes the given tables of Seebeck coefficients and conductivities by 4% or less, with a coefficient's size taken as at least 86 μV/K and at most 500.", "A null Seebeck coefficient at one doping is where the Fermi level would lie over 0.5 eV beyond the gap, which wasn't calculated.", "The remaining notes are on the crystal's structure and ground state.", "The crystal's strongest bonds, judged by their lengths, formed layers before its relaxation, and now form a three-dimensional network.", "An estimate puts this formula's other structure higher. It rests on a stored DFT result in the DFT code's r²SCAN, shifted by a fit to the scale of the DFT code's r²SCAN+rVV10. Only the shift depends on a structure that a learned potential relaxed."]}, "run_times": {"this_property": ["r²SCAN single point (14 atoms, 40 k-points): 10 s on 4 vCPUs (AMD EPYC).", "r²SCAN single point (14 atoms, 135 k-points): 10 s on 16 vCPUs (AMD EPYC).", "r²SCAN single point with band energies (14 atoms, 40 k-points, bands at 83 k-points): 33 s on 16 vCPUs (Intel Xeon).", "r²SCAN single point with band energies, 2 runs (14 atoms, 40 k-points): 17 s (bands at 21 k-points) and 19 s (bands at 30 k-points) on 4 vCPUs (AMD EPYC).", "r²SCAN+SOC single point with band energies, 5 runs (14 atoms, 40 k-points): from 15 s (bands at 9 k-points) to 46 s (bands at 81 k-points) on 16 vCPUs (AMD EPYC), summing to 2.8 min.", "Gaussian-process model of a hybrid's correction to the bands, 3 runs: 1 to 2 s each on 4 vCPUs (AMD EPYC), summing to 4 s.", "HSE06+SOC single point with band energies, 2 runs (14 atoms, 20 k-points, light settings): 3.5 min (bands at 18 k-points) and 3.6 min (bands at 12 k-points) on 16 vCPUs (AMD EPYC).", "r²SCAN+SOC single point with band energies, 4 runs (14 atoms, 40 k-points): from 77 s to 2.8 min (both of those: bands at 109 k-points) on 16 vCPUs (Intel Xeon), summing to 8.4 min.", "BoltzTraP2, band interpolation and Boltzmann transport, 3 runs (14 atoms, 18 bands): from 15 s to 22 s (both of those: 649 irreducible k-points) on 4 vCPUs (AMD EPYC), summing to 56 s.", "BoltzTraP2, band interpolation and search for valleys (14 atoms, 18 bands, 220 irreducible k-points): 4 s on 4 vCPUs (AMD EPYC).", "Together these used 5.2 vCPU-hours."]}}